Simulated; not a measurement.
{"material": "amorphous Hf₇₃Si₂₇ oxide", "nominal_atomic_percent": {"Hf": 24.33, "O": 66.67, "Si": 9.0}, "how_its_cells_were_made": "The learned potential PET-MAD-S 1.6 cooled 6 melts of about 100 atoms (starting temperature 4200 to 4500 K) at 93 to 98 K/ps, with its pressure corrected to DFT's, to 45% of their starting temperature, and then to 300 K in a few ps. VASP, in r²SCAN+rVV10 without spin, then relaxed each glass's atoms and volume at 0 K. Springs kept the hot anions from pairing. So fast a quench leaves more disorder than a real glass has, and the composition may really crystallise or unmix.", "cell": "Number 1 of 6. One cell's values scatter about the glass's.", "atoms_in_the_cell": {"Hf": 24, "O": 66, "Si": 9}, "structure": {"method": "A learned potential's quench, last relaxed in r²SCAN+rVV10 by our DFT code.", "cubic_cell_side_angstrom": 10.605, "positions_angstrom": {"Hf": [[5.68, 4.22, 5.42], [8.7, 0.49, 1.67], [6.79, 5.12, 8.1], [8.98, 2.39, 9.56], [2.19, 1.73, 1.46], [2.72, 6.61, 0.38], [2.74, 1.78, 5.62], [10.35, 0.2, 7.52], [4.24, 9.49, 0.86], [7.57, 1.66, 5.96], [10.4, 3.49, 4.87], [4.6, 6.92, 3.0], [2.16, 1.78, 8.72], [10.26, 5.74, 10.4], [5.26, 1.23, 3.06], [7.1, 6.95, 0.65], [7.91, 6.87, 4.82], [4.67, 3.84, 0.74], [2.88, 9.48, 3.83], [2.67, 4.44, 3.6], [3.09, 5.25, 8.06], [10.17, 8.21, 2.17], [7.59, 4.16, 2.29], [0.95, 7.05, 4.89]], "O": [[1.35, 3.63, 1.96], [2.94, 2.6, 10.45], [9.27, 9.46, 8.58], [5.2, 7.7, 0.9], [6.12, 5.23, 1.24], [6.11, 2.84, 2.0], [0.77, 5.12, 4.33], [0.78, 6.76, 1.24], [1.52, 2.78, 4.35], [2.73, 6.44, 4.06], [9.76, 10.12, 3.15], [9.54, 7.05, 3.54], [7.85, 8.97, 1.78], [7.23, 0.37, 3.09], [4.89, 5.16, 3.84], [4.46, 8.19, 4.7], [3.69, 3.52, 5.24], [5.31, 9.55, 2.82], [2.37, 3.46, 7.76], [0.77, 8.41, 9.78], [9.68, 6.07, 8.53], [0.22, 1.51, 9.27], [3.99, 0.54, 4.65], [1.09, 1.54, 6.76], [8.6, 5.52, 1.14], [8.78, 1.49, 7.64], [6.13, 2.34, 4.6], [7.51, 4.9, 4.13], [3.88, 6.72, 6.96], [3.26, 8.37, 9.86], [1.42, 0.32, 4.37], [8.66, 2.53, 1.17], [2.27, 8.55, 5.74], [3.71, 2.75, 2.42], [5.39, 0.6, 0.96], [5.64, 2.68, 9.92], [9.49, 1.52, 4.83], [6.63, 7.31, 3.08], [7.26, 3.45, 6.59], [1.7, 10.17, 8.17], [10.04, 4.2, 6.68], [9.94, 9.88, 0.59], [3.45, 5.4, 1.8], [2.44, 0.0, 10.54], [1.31, 6.09, 6.9], [6.83, 6.07, 6.32], [9.13, 7.6, 0.04], [6.28, 0.48, 6.79], [1.07, 8.52, 3.45], [5.01, 4.46, 7.46], [6.78, 6.6, 9.39], [3.25, 0.2, 2.27], [0.14, 1.51, 1.72], [3.12, 8.23, 2.06], [1.59, 5.72, 9.6], [7.66, 0.87, 10.27], [4.44, 9.22, 7.17], [7.51, 8.88, 4.66], [9.58, 3.69, 3.0], [3.76, 1.18, 7.44], [8.07, 3.99, 9.13], [10.12, 9.81, 5.81], [5.31, 0.03, 9.2], [4.03, 5.3, 9.91], [9.67, 6.74, 6.0], [10.36, 3.74, 0.06]], "Si": [[10.37, 3.14, 1.64], [10.4, 0.12, 4.52], [6.04, 1.15, 10.18], [10.34, 5.73, 7.12], [9.81, 8.88, 9.92], [4.96, 0.07, 7.58], [3.79, 8.1, 6.21], [6.9, 9.14, 3.17], [2.03, 9.39, 9.52]]}}, "density": {"method": "The volume that VASP's r²SCAN+rVV10 gave after the learned potential's quench.", "known_error": "It was 4% from the measured density (root mean square) in 45 oxide glasses and dense films.", "g_per_cm3": 7.79}, "thermal_conductivity": {"method": "Calculated by the harmonic theory of Allen and Feldman, in r²SCAN+rVV10 without spin, by our plane-wave PAW DFT code. That relaxed the cell's atoms again at its volume, to 0.003 eV/Å, and found its force constants by perturbation theory, at 500 eV and Γ. They were interpolated to 4×4×4 wavevectors, with the long-ranged forces of the Born charges. A mode's diffusivity sums its couplings to the others by the heat flux, and we gave that sum's delta function a Gaussian's standard deviation of 1.2 meV, which is four spacings of the lower half of the modes. The modes have Bose–Einstein statistics, and the structure is frozen at every temperature. Anharmonicity, the long free paths of sound waves, any electrons' heat and a film's interfaces are left out.", "known_error": "It usually reads low, and it failed its check on films. For about 55 bulk oxide glasses at room temperature, it gave a median 0.8 of the measured value, and 0.65 to 1.1 for eight in ten. About a quarter of those were measured as diffusivities, which we multiplied by our own heat capacities. For 19 oxide and nitride films the median was 0.8 too, but that range was 0.5 to 1.6, and it predicted the changes between one laboratory's films no better than assuming none. In–Zn and In–Ga–Zn oxides read 0.45 to 0.75, and no oxide of Hf or Zr could be checked. Other temperatures are nearly unchecked, and the cold values can be much lower still, as Si₃N₄'s was at 100 K.", "at_300_k_w_per_m_k": 0.733, "along_x_y_and_z_at_300_k_w_per_m_k": [0.756, 0.732, 0.711], "by_temperature_w_per_m_k": {"100 K": 0.354, "150 K": 0.493, "200 K": 0.599, "250 K": 0.676, "300 K": 0.733, "400 K": 0.806, "500 K": 0.848, "600 K": 0.873}}, "dielectric_response": {"method": "Perturbation theory in r²SCAN+rVV10 by our DFT code, on a shifted 2×2×2 mesh, with the ions' part from the harmonic modes at Γ. One soft mode can dominate that part in a cell.", "known_error": "These weren't themselves checked against measurements. In 356 oxide cells both constants were a median 2% above those of a method in VASP, whose static constant erred by about 25% against measured oxides. That one was 1.6 to 1.8 times too high for five of nine films with much La or Zr, and only 0.4 to 0.6 of the four highest measured constants, those of Nb₂O₅, SrTa₂O₆, LaLuO₃ and a bismuth borate.", "electronic_dielectric_constant": 3.87, "static_dielectric_constant": 14.8, "mean_born_charges_e": {"Hf": 4.87, "O": -2.25, "Si": 3.5}}, "run_times": ["r²SCAN+rVV10 relaxation, perturbation theory with a field and Allen–Feldman sums in our DFT code (99 atoms): 729 s on 16 vCPUs (AMD EPYC)."]}